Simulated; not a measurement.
{"formula": "La3Sn2O", "space_group": "Pnma", "property": "orbital make-up of the electronic states", "method": {"name": "r²SCAN, with Löwdin's projections of the states", "program": "our DFT code", "known_error": "In our tests on 61 crystals, our DFT code and VASP agreed within 0.05 eV on a centre and 1 point on a share nine times in ten, but another choice of orbitals often changes a share by 10 to 60% of itself, and typically moves a centre by 0.1 eV, or by 0.3 for an early metal's d and 0.7 for a metal's p."}, "notes": ["Our DFT code projects the states on free atoms' orbitals, made orthogonal by Löwdin's method, and our own script averages over energy, so counts and shares are approximate.", "A shell's centre is the mean energy of the middle 80% of its filled states, over all its element's atoms, and its marks are the means around their 10% and 90% points. Its count includes its share of the bonds, so a formally empty shell has one too.", "What a shell has below the lowest energy that is counted, as in the 2s bands of N, O and F, is left out, so its count can be short.", "Energies are from the Fermi level, and states are counted down to −12 eV, or −17 for Sn 5s. A shell may have gaps between its marks, so its centre is a mean and needn't be a level. Weight in a distant band can pull a mark far out, and the centre too.", "Densities of states are of both spins, and are converged to about 5%, except beside narrow peaks and in dips. Those at the Fermi level are averaged over about 0.1 eV, so beside a steep edge they take in its tail.", "The rest of the states lies in shells that aren't named, such as most elements' outer s, or in no orbital, as between the atoms. Most metals' empty p shells aren't projected on, so their neighbours' counts and shares take in part of that weight.", "The d shell of La is wide enough to take in part of the neighbours' states, so its weight in the filled states and at the Fermi level can be too high.", "The f shell of La is empty in the free atom, so its count is mixed in from other states, and its weight in the filled states and at the Fermi level depends much on the projection.", "These states are calculated without spin–orbit coupling, which would split Sn 5p."], "values": {"filled_shells": {"La 5d": {"electrons_per_atom": 1.7, "centre_eV": -2.07, "lower_mark_eV": -5.9, "upper_mark_eV": -0.3}, "La 4f": {"electrons_per_atom": 0.2, "centre_eV": -1.78, "lower_mark_eV": -4.8, "upper_mark_eV": -0.2}, "Sn 5s": {"electrons_per_atom": 1.4, "centre_eV": -6.48, "lower_mark_eV": -6.9, "upper_mark_eV": -5.6}, "Sn 5p": {"electrons_per_atom": 3.0, "centre_eV": -0.98, "lower_mark_eV": -1.9, "upper_mark_eV": -0.3}, "O 2p": {"electrons_per_atom": 4.7, "centre_eV": -4.44, "lower_mark_eV": -4.7, "upper_mark_eV": -3.9}}, "states_at_the_fermi_level_per_eV_per_atom": 0.37, "mean_states_per_eV_per_atom_in_ranges_from_the_fermi_level": {"−1.5 to 0 eV": 0.92, "−0.3 to 0 eV": 0.72, "0 to 0.3 eV": 0.27, "0 to 1.5 eV": 0.54}, "shares_at_the_fermi_level_percent": {"Sn 5p": 52, "La 5d": 36, "La 4f": 7, "O 2p": 1, "Sn 5s": 1, "the rest": 4}, "states_at_the_fermi_level_per_eV_per_atom_of_its_element": {"La 5d": 0.27, "La 4f": 0.049, "Sn 5s": 0.007, "Sn 5p": 0.58, "O 2p": 0.024}}, "structure": {"cell": {"a": 9.415, "b": 4.304, "c": 18.276}, "sites": [["La", "4c", 0.0234, 0.25, 0.1083], ["La", "4c", 0.1385, 0.25, 0.5786], ["La", "4c", 0.3237, 0.25, 0.767], ["Sn", "4c", 0.2482, 0.25, 0.9546], ["Sn", "4c", 0.4172, 0.25, 0.2167], ["O", "4c", 0.3655, 0.25, 0.6351]], "relaxed_in": "r²SCAN", "starting_structure": "a calculated one from the Alexandria database"}, "ground_state": {"method": "r²SCAN", "program": "our DFT code", "energy_above_hull_meV_per_atom": 74, "magnetic_order": "none"}, "notes_on_the_results": {"notes": ["Within 1.5 eV of the Fermi level the density of states, per eV and atom and averaged over about 0.1 eV, is highest (1.19) at −0.80 eV. It stays above half of that from −1.38 to −0.08 eV. Within 1.5 eV of the Fermi level it is lowest (0.23) at +0.45 eV."]}, "run_times": {"this_property": ["Our DFT code, r²SCAN single point with density of states (24 atoms, 96 k-points, 420-point k-mesh for the density of states): 88 s on 16 vCPUs (AMD EPYC)."]}}